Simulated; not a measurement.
{"material": "amorphous Si₅₀Li₂₃Al₁₅Sr₁₂ oxide", "nominal_atomic_percent": {"Al": 6.1, "Li": 9.35, "O": 59.35, "Si": 20.33, "Sr": 4.88}, "how_its_cells_were_made": "The learned potential PET-MAD-S 1.6 cooled 6 melts of about 102 atoms (starting temperature 4000 to 4400 K) at 110 to 120 K/ps, with its pressure corrected to DFT's, to 45% of their starting temperature, and then to 300 K in a few ps. VASP, in r²SCAN+rVV10 without spin, then relaxed each glass's atoms and volume at 0 K. Springs kept the hot anions from pairing. So fast a quench leaves more disorder than a real glass has, and the composition may really crystallise or unmix.", "cell": "Number 4 of 6. One cell's values scatter about the glass's.", "atoms_in_the_cell": {"Al": 6, "Li": 10, "O": 61, "Si": 21, "Sr": 5}, "structure": {"method": "A learned potential's quench, last relaxed in r²SCAN+rVV10 by our DFT code.", "cubic_cell_side_angstrom": 10.961, "positions_angstrom": {"Al": [[3.34, 10.43, 6.53], [2.61, 1.01, 1.88], [0.23, 5.93, 1.08], [10.73, 9.69, 8.93], [7.29, 8.51, 2.7], [9.43, 6.1, 3.36]], "Li": [[10.62, 10.59, 2.84], [5.23, 8.09, 5.21], [1.11, 9.72, 1.29], [5.66, 3.76, 9.63], [3.94, 2.88, 6.37], [1.2, 5.27, 3.85], [8.32, 10.47, 4.87], [10.88, 7.08, 9.57], [7.38, 4.73, 1.45], [0.72, 3.03, 1.85]], "O": [[5.97, 2.92, 6.45], [10.36, 10.26, 7.38], [7.63, 10.31, 2.95], [9.63, 4.92, 9.36], [5.47, 8.47, 2.54], [8.38, 0.15, 9.67], [2.12, 4.07, 2.72], [0.78, 3.38, 9.2], [8.61, 4.55, 2.96], [9.13, 0.75, 1.17], [10.33, 9.33, 1.3], [3.9, 4.07, 4.69], [10.73, 1.48, 6.13], [6.52, 0.76, 7.94], [0.08, 6.08, 2.78], [2.14, 8.36, 1.96], [3.41, 8.35, 10.54], [8.87, 7.6, 2.66], [9.55, 2.41, 10.23], [6.47, 1.24, 1.51], [3.66, 1.92, 3.07], [6.88, 5.62, 5.95], [4.64, 6.53, 4.14], [4.21, 5.6, 6.66], [2.2, 6.25, 4.99], [1.73, 6.34, 0.25], [6.72, 0.51, 5.3], [3.93, 9.35, 5.32], [4.03, 0.23, 1.12], [7.15, 4.66, 10.54], [1.51, 10.93, 2.66], [3.26, 10.1, 8.34], [10.49, 3.24, 4.15], [9.92, 6.88, 0.34], [8.32, 1.91, 3.28], [8.16, 7.9, 6.8], [7.64, 6.64, 8.97], [9.53, 8.41, 9.09], [3.49, 7.56, 8.11], [6.95, 9.13, 8.75], [1.2, 8.66, 9.17], [10.91, 0.1, 10.06], [4.35, 0.94, 6.41], [2.0, 5.47, 8.19], [10.94, 4.25, 0.59], [1.89, 2.49, 4.89], [4.78, 2.35, 10.62], [7.07, 7.93, 4.51], [1.65, 10.57, 6.09], [1.92, 2.08, 0.71], [8.26, 3.44, 5.43], [6.39, 6.12, 2.06], [3.99, 6.55, 1.44], [5.82, 10.84, 10.31], [10.33, 10.2, 4.71], [0.52, 3.94, 6.58], [2.78, 2.96, 7.76], [4.43, 5.36, 9.37], [9.24, 6.33, 5.05], [7.72, 8.54, 0.81], [7.56, 4.16, 7.99]], "Si": [[5.96, 1.22, 6.48], [8.0, 5.06, 9.26], [5.13, 6.87, 2.63], [8.15, 8.07, 8.38], [2.75, 7.47, 0.84], [5.25, 1.0, 0.4], [7.15, 4.07, 6.42], [2.9, 3.15, 3.77], [0.41, 2.77, 5.46], [3.65, 5.65, 5.12], [7.87, 0.77, 2.19], [1.54, 3.94, 7.85], [9.29, 8.17, 1.13], [8.86, 3.28, 3.94], [10.45, 3.73, 10.11], [3.58, 5.94, 8.13], [6.91, 10.72, 9.14], [9.54, 0.82, 10.55], [0.04, 10.82, 6.03], [7.84, 6.93, 5.53], [2.81, 8.7, 9.03]], "Sr": [[1.65, 8.69, 4.26], [5.0, 10.78, 3.64], [2.42, 1.27, 9.49], [3.17, 4.17, 0.43], [5.91, 7.23, 10.68]]}}, "density": {"method": "The volume that VASP's r²SCAN+rVV10 gave after the learned potential's quench.", "known_error": "It was 4% from the measured density (root mean square) in 45 oxide glasses and dense films.", "g_per_cm3": 2.82}, "thermal_conductivity": {"method": "Calculated by the harmonic theory of Allen and Feldman, in r²SCAN+rVV10 without spin, by our plane-wave PAW DFT code. That relaxed the cell's atoms again at its volume, to 0.003 eV/Å, and found its force constants by perturbation theory, at 500 eV and Γ. They were interpolated to 4×4×4 wavevectors, with the long-ranged forces of the Born charges. A mode's diffusivity sums its couplings to the others by the heat flux, and we gave that sum's delta function a Gaussian's standard deviation of 1.3 meV, which is four spacings of the lower half of the modes. The modes have Bose–Einstein statistics, and the structure is frozen at every temperature. Anharmonicity, the long free paths of sound waves, any electrons' heat and a film's interfaces are left out.", "known_error": "It usually reads low, and it failed its check on films. For about 55 bulk oxide glasses at room temperature, it gave a median 0.8 of the measured value, and 0.65 to 1.1 for eight in ten. About a quarter of those were measured as diffusivities, which we multiplied by our own heat capacities. For 19 oxide and nitride films the median was 0.8 too, but that range was 0.5 to 1.6, and it predicted the changes between one laboratory's films no better than assuming none. In–Zn and In–Ga–Zn oxides read 0.45 to 0.75, and no oxide of Hf or Zr could be checked. Other temperatures are nearly unchecked, and the cold values can be much lower still, as Si₃N₄'s was at 100 K.", "at_300_k_w_per_m_k": 0.961, "along_x_y_and_z_at_300_k_w_per_m_k": [0.877, 1.02, 0.985], "by_temperature_w_per_m_k": {"100 K": 0.465, "150 K": 0.656, "200 K": 0.792, "250 K": 0.889, "300 K": 0.961, "400 K": 1.06, "500 K": 1.12, "600 K": 1.15}}, "dielectric_response": {"method": "Perturbation theory in r²SCAN+rVV10 by our DFT code, on a shifted 2×2×2 mesh, with the ions' part from the harmonic modes at Γ. One soft mode can dominate that part in a cell.", "known_error": "These weren't themselves checked against measurements. In 356 oxide cells both constants were a median 2% above those of a method in VASP, whose static constant erred by about 25% against measured oxides. That one was 1.6 to 1.8 times too high for five of nine films with much La or Zr, and only 0.4 to 0.6 of the four highest measured constants, those of Nb₂O₅, SrTa₂O₆, LaLuO₃ and a bismuth borate.", "electronic_dielectric_constant": 2.49, "static_dielectric_constant": 6.87, "mean_born_charges_e": {"Al": 2.58, "Li": 1.04, "O": -1.71, "Si": 3.16, "Sr": 2.4}}, "run_times": ["r²SCAN+rVV10 relaxation, perturbation theory with a field and Allen–Feldman sums in our DFT code (103 atoms): 398 s on 16 vCPUs (AMD EPYC)."]}